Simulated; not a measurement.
{"formula": "BaMgCrF7", "space_group": "P2_1/c", "property": "band gap and magnetic moments under pressure", "method": {"name": "r²SCAN+U (U = 1 eV on Cr), from cells of slightly less and more volume with the shape and atoms relaxed, at 0 K", "program": "dft", "known_error": "In our tests of r²SCAN on nine mostly stiff crystals without moments, the gap's dE/d ln V was on average 1.0 eV from the measured one and its dE/dP 7 meV per GPa, though a soft crystal's error per GPa can be many times that, and those tests say nothing of a magnet's slopes."}, "notes": ["The remaining notes are on the crystal's structure and ground state.", "In our tests on five chlorides and bromides, the gap in r²SCAN with a U was up to 1.5 eV too narrow. We have tested no fluoride, whose gap may be several eV too narrow.", "r²SCAN+U can choose the wrong magnetic order, or give one to a crystal that really has none."], "caution": "Some of these results are doubtful; see the notes after them.", "structure": {"cell": {"a": 5.516, "b": 9.807, "c": 9.554, "beta": 93.04}, "sites": [["Ba", "4e", 0.2385, 0.1784, 0.0006], ["Mg", "4e", 0.1948, 0.6054, 0.811], ["Cr", "4e", 0.3057, 0.6137, 0.187], ["F", "4e", 0.0267, 0.7123, 0.2495], ["F", "4e", 0.1165, 0.5426, 0.6267], ["F", "4e", 0.1297, 0.047, 0.6312], ["F", "4e", 0.2424, 0.6902, 0.0012], ["F", "4e", 0.3833, 0.5447, 0.3665], ["F", "4e", 0.3906, 0.0503, 0.3736], ["F", "4e", 0.4744, 0.7211, 0.7466]], "relaxed_in": "r²SCAN+U (U = 1 eV on Cr)", "starting_structure": "a calculated one from the Materials Project"}, "values": {"gap_slope_with_pressure_meV_per_GPa": 10.7, "gap_slope_with_log_volume_eV": -0.68, "least_direct_gap_slope_with_log_volume_eV": -0.63, "log_moment_slope_with_log_volume": 0.02, "hydrostatic_bulk_modulus_GPa": 63.9}, "ground_state": {"method": "r²SCAN+U", "program": "dft", "energy_above_hull_meV_per_atom": 8, "band_gap_eV": 4.11, "magnetic_order": "ferromagnetic", "kind_of_order_is_decided_in_this_method": false}, "notes_on_the_results": {"notes": ["With 2% less and more volume (steps of 0.02 in ln V), and the shape and atoms relaxed, in the same magnetic order, the pressure changes by +1.36 and −1.20 GPa, which is a bulk modulus of 63.9 GPa. Each 1% of volume changes a by 0.40%, b by 0.34% and c by 0.27%, and the angles too.", "The r²SCAN+U gap changes by +14 meV when squeezed and by −13 meV when stretched, so dE/d ln V is −0.68 eV and dE/dP is 10.7 meV per GPa.", "The least direct gap changes by +13 meV when squeezed and by −12 meV when stretched, so its dE/d ln V is −0.63 eV and its dE/dP is 9.9 meV per GPa.", "The integral of the spin density's size, which is 0.31 μB per atom, changes by −0.04% when squeezed and by +0.04% when stretched, so d ln m/d ln V is 0.02. The net moment doesn't change.", "A slope of under 1 eV in the volume is within the method's error, so even its sign is unsure.", "The remaining notes are on the crystal's structure and ground state.", "The magnetic order is undecided, since the lowest states are too close to rank with confidence.", "The gap depends on the order: in r²SCAN+U and on the same k-points, another state, with opposed spins and no net moment, has a gap that is 0.07 eV wider."]}, "run_times": {"this_property": ["r²SCAN+U relaxation in a fixed cell, 7 runs (40 atoms, 84 k-points, spin-polarised): from 55 s to 2.9 min (both of those: 4 steps) on 16 vCPUs, summing to 11 min.", "r²SCAN+U single point with band energies, 3 runs (40 atoms, 84 k-points, bands at 74 k-points, spin-polarised): 74 s to 2.8 min each on 16 vCPUs, summing to 5.3 min.", "Together these used 4.3 vCPU-hours."]}}